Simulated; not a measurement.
{"formula": "Cu2InBSe4", "space_group": "I-4", "property": "point defect", "of": {"defect": "Cu vacancy", "site": ["Cu", "2c", 0, 0.5, 0.25]}, "method": {"name": "DD-RSH-CAM supercell at one k-point, with the atoms held where r²SCAN left them after a search in PBEsol, and corrected for its size", "program": "VASP 6.6.1, with our DFT code for the band gap and the permittivities, and pydefect 0.10.1 for the correction"}, "notes": ["Charges from +1 to −1 were calculated, in a supercell of 48 atoms whose images lie 10.3 Å apart. There, at one mean-value k-point, away from Γ, VASP relaxed seven defect structures with PBEsol, and then, with r²SCAN, the best at each charge that the defect held. A relaxation stops, often at its first step in the second functional, once it is predicted to gain under 4 meV more in the first or 8 meV in the second, and that gain is counted. One that runs out of steps may have up to 50 meV left. The size correction (after Kumagai and Oba) uses a static permittivity of 11.8. Of two sites it is on the one that is lowest at a charge of −1, by 0.10 eV in PBEsol. Its other charges were started only there, and on another site its levels may differ.", "A shallow level's depth isn't the hybrid's own, since the model takes its mass and permittivity from the study in r²SCAN.", "The remaining notes are on the crystal's structure and ground state.", "r²SCAN puts Cu's and Ag's filled d levels too high, so such a compound's gap is typically 0.6 to 1.1 eV too narrow, and can close."], "caution": "Some of these results are doubtful; see the notes after them.", "values": {"host_band_gap_eV": 2.12, "stable_charges": [0, -1], "transition_levels": [{"charges": "0/-1", "above_valence_band_eV": 0.09, "below_conduction_band_eV": 2.03, "kind": "shallow acceptor"}]}, "structure": {"cell": {"a": 5.515, "c": 10.827}, "sites": [["Cu", "2a", 0, 0, 0], ["Cu", "2c", 0, 0.5, 0.25], ["In", "2b", 0, 0, 0.5], ["B", "2d", 0, 0.5, 0.75], ["Se", "8g", 0.2059, 0.2615, 0.8579]], "relaxed_in": "r²SCAN", "starting_structure": "a calculated one from the Open Quantum Materials Database"}, "ground_state": {"method": "r²SCAN", "program": "our DFT code", "energy_above_hull_meV_per_atom": 51, "magnetic_order": "none"}, "notes_on_the_results": {"notes": ["VASP then ran DD-RSH-CAM on two of the defect's structures and on the perfect cell, with the atoms held. Those are the states that were stable in r²SCAN or might become so, and the hybrid hasn't tested any other charge. The valence-band top is the perfect cell's highest level, moved by r²SCAN's step from its k-point to the true top, and the gap of 2.1 eV is DD-RSH-CAM's by our DFT code. DD-RSH-CAM's share of exact exchange falls from 100% at short range to 11% at long range, which is the inverse of the crystal's electronic permittivity, and is half way between at 0.4 Å. In our tests DD-RSH-CAM gives Cu₂O its measured gap, but makes those of CuCl, CuBr and CuI 0.5 to 0.8 eV too wide.", "As the Fermi level rises through the gap, the defect's charge goes from 0 to −1. (0/−1) is shallow: no deeper state of its hole was found, and a hydrogen-like model with a calculated band mass of 0.89 free-electron masses binds it by roughly 0.087 eV. No positive state was found to be stable in the gap.", "Counting from the valence-band top, the study from r²SCAN's energies, in HSE06's gap of 1.7 eV, has (0/−1) shallow, about 0.087 eV from the valence-band top by a hydrogen-like model.", "At a charge of −1, its 4 nearest Se (at first 2.46 Å away) move about 0.05 Å inwards.", "In DD-RSH-CAM some of the charge is in a band at a charge of 0, so that state is left out.", "These further numbers aren't settled. A state at a charge of 0 isn't counted, since some of the charge is in a band. If it is counted, then by DD-RSH-CAM's own states, at 0 and −1, (0/−1) lies 0.35 eV above the valence-band top. The energy of so spread a hole depends on the cell. At its one k-point, the perfect crystal's highest filled level lies 0.09 eV below the valence-band top, and the hole gains up to 0.20 eV by exchange with itself."], "on_the_method": {"known_error": "This sort of defect wasn't checked systematically, but donors' levels deeper than 0.1 eV were 0.4 eV from measured ones on average, and anion vacancies' 0.2 eV."}}, "run_times": {"this_property": ["Our DFT code, r²SCAN DFPT permittivity and Born charges with their ground state (8 atoms, 128 k-points, 432-point k-mesh for the density and further k-points of its own for the field's response): 9.1 min on 4 vCPUs (Intel Xeon Platinum 8488C).", "Our DFT code, RPA@r²SCAN dielectric matrix at one q-point with its ground state (8 atoms, 4 k-points, 687 empty bands, 150 eV screening cutoff): 7 s on 16 vCPUs (AMD EPYC).", "Our DFT code, DD-RSH-CAM single point (8 atoms, 5×5×5 k-mesh): 91 s on 16 vCPUs (AMD EPYC).", "Our DFT code, DD-RSH-CAM's screened stand-in single point with band energies (8 atoms, 5×5×5 k-mesh, bands at 2 k-points): 79 s on 16 vCPUs (AMD EPYC).", "Our DFT code, r²SCAN single point (8 atoms, 4×4×4 k-mesh): 8 s on 4 vCPUs (AMD EPYC).", "Our DFT code, HSE06 single point with band energies (8 atoms, 5×5×5 k-mesh, bands at 2 k-points): 72 s on 16 vCPUs (AMD EPYC).", "Our DFT code, r²SCAN single point with band energies (8 atoms, 128 k-points, bands at 4 k-points): 11 s on 4 vCPUs (AMD EPYC).", "Our DFT code, r²SCAN DFPT Γ-point phonons, permittivity and Born charges with their ground state (8 atoms, 128 k-points, 432-point k-mesh for the density and further k-points of its own for the field's response): 2.2 min on 16 vCPUs (AMD EPYC).", "pydefect, finite-size charge corrections, 7 runs: 2 to 3 s each on 4 vCPUs, summing to 15 s.", "Its runs, timed or not, include those on the perfect crystal, and the semilocal search for the defect's structures."]}}